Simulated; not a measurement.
{"material": "amorphous SiO₂/largely crystalline HfO₂ with an oxide layer of 75% Sn and 25% Al", "family": "dipole layers between amorphous silica and largely crystalline hafnia", "design": {"dopant": "Sn", "codopant": "Al", "share": 25}, "added_cations_1e14_per_cm2": {"Al": 1.81, "Sn": 5.44}, "method": "Learned potentials made this structure. NEP89 quenched the two films, and PET-MAD relaxed them, and then, with every mass set to 25 u, melted the middle of the stack at 5000 K, held it at 3200 K for 4.5 ps, cooled it to 1400 K in 9 ps and then to 100 K, and relaxed it. r²SCAN at 500 eV (PAW, Γ point, dipole correction) then relaxed it for up to 12 steps, towards 0.12 eV/Å. Atoms tagged 0 stayed where the potentials put them, and those tagged 2 moved as one body. The undoped stacks' and crystalline oxides' values were calculated beforehand in the DFT code, with the same PAW files. A threshold shift is the vacuum step of a blank, which is the same stack with a layer of HfO₂, less this stack's.", "check_against_measurements": "This method missed its check: for six elements, differences between mean shifts were 0.32 V off, where 0.25 was allowed and predicting no change gives 0.44. That supports a large change's direction, and not its size. The other quantities are unchecked. Measured with Al alone, in other stacks: +40 mV for each 10¹⁴/cm² (Suarez-Segovia et al., IEEE Electron Device Letters), and +0.12 V for 0.56 nm of its oxide (Zheng et al., IEEE Transactions on Electron Devices, 2022). No measured shift was compared for Sn.", "limits": "There is no silicon channel, gate metal or fixed charge, and the layer was put at the interface by hand. The potentials have no explicit long-range electrostatics. PET-MAD's energies favour large dipoles more than r²SCAN's do, so it probably exaggerates differences between layers. The slab's free faces can set its gap. The melt's height is fixed by an assumed volume for each oxide, which the added thickness mostly repeats.", "note": "This is one small glass. Its step scatters from glass to glass by 0.6 to 1.2 V, depending on the layer, so only the mean of many is a prediction. A state's shares are as the DFT code divides it among the atoms, and another division would give other shares.", "zero_of_the_shifts": "The blank only adds HfO₂ to HfO₂, which should shift nothing, yet its vacuum step lies 0.26 ± 0.05 V from that of the stack with no layer, for an unknown cause. So the zero of these shifts is unsure by about that much, and those from the blank were mostly more negative than the measured ones.", "threshold_shift_of_all_cells_V": {"mean": 0.015, "standard_error": 0.067, "cells": 117, "mean_from_the_stack_with_no_layer": 0.282}, "r2SCAN": {"vacuum_step_hafnia_less_silica_eV": -1.145, "slab_gap_eV": 2.91, "highest_filled_state_shares": {"Si": 0.0, "O": 0.95, "Hf": 0.05, "Sn": 0.0, "Al": 0.0}, "lowest_empty_state_shares": {"Si": 0.05, "O": 0.58, "Hf": 0.01, "Sn": 0.34, "Al": 0.01}, "threshold_shift_V": -0.251, "largest_force_left_eV_per_angstrom": 0.075, "dopants": {"Al": {"effective_coordination_number": 3.83, "oxygen_bond_angstrom": 1.771, "share_of_its_oxygens_on_Si": 0.62, "share_of_its_oxygens_on_Hf": 0.25}, "Sn": {"effective_coordination_number": 4.63, "oxygen_bond_angstrom": 2.016, "share_of_its_oxygens_on_Si": 0.48, "share_of_its_oxygens_on_Hf": 0.35}}, "Si_O_Si_bridges": 41, "oxygens_on_one_Si": 14, "O_O_bonds": 0}, "structure_from_the_learned_potentials": {"cell_angstrom": [10.5, 10.5, 29.0], "elements": "Si O O Si O O O O O O O O O O Si O O O O Si O Si O Si O O O Si O O Si O Si Si O O O O O Si O O Si Si Si Si Si O O O O O O Si Si O O O Si Si Si Si O O O O O O Si Si O O O O Hf O O Hf Hf O O Hf O O O O O Hf Hf O O Hf Hf O O Hf O O O O O Hf O O O Hf Hf Hf O O Hf O O O Hf O O O O O O O O Hf O Hf Hf Hf Hf O O O O O O O O Hf Hf Hf Hf O O O O Sn O Sn O O O Sn O Sn O O Sn O O O Sn O O O O Al Al", "tags": "10011111001101001000000010101101100110010001010000011001001111001111100122122122222111111222112121112121222112121222112211221121211122121222111111111111111111111111111", "positions_angstrom": [[5.259, 5.371, 9.9], [6.033, 1.217, 6.26], [3.886, 8.082, 8.576], [4.94, 8.183, 15.175], [1.366, 8.013, 9.613], [9.81, 3.354, 13.544], [10.11, 0.581, 9.798], [6.679, 4.712, 10.387], [4.447, 2.524, 7.986], [1.002, 2.716, 5.223], [4.611, 9.466, 16.081], [7.837, 2.952, 11.884], [8.086, 0.843, 7.946], [0.625, 6.906, 11.736], [3.244, 1.565, 8.516], [6.092, 9.52, 7.792], [1.146, 1.555, 11.847], [9.304, 9.105, 7.995], [6.905, 5.936, 5.988], [1.547, 9.244, 5.827], [5.449, 5.414, 8.239], [9.769, 4.477, 8.456], [0.288, 3.91, 7.356], [2.596, 6.413, 5.95], [6.077, 0.291, 12.108], [10.462, 9.365, 5.548], [7.873, 9.898, 10.141], [6.982, 0.121, 6.962], [3.31, 5.722, 12.575], [9.14, 5.213, 11.477], [2.14, 1.703, 5.838], [5.071, 6.739, 10.74], [2.989, 4.441, 11.683], [4.805, 9.402, 8.763], [7.857, 9.764, 5.894], [8.897, 3.529, 9.46], [2.932, 8.517, 11.586], [8.753, 5.523, 7.766], [1.642, 5.239, 5.352], [2.254, 1.84, 13.011], [5.622, 3.816, 6.087], [9.032, 7.354, 5.931], [8.516, 5.862, 6.202], [8.695, 2.253, 13.078], [4.952, 2.414, 6.436], [10.495, 0.518, 11.407], [9.152, 8.893, 6.359], [4.192, 6.049, 5.93], [2.104, 0.169, 5.286], [2.278, 7.878, 5.245], [9.487, 4.816, 5.34], [3.225, 1.549, 10.165], [0.483, 9.503, 11.667], [5.515, 5.344, 6.603], [2.284, 7.912, 8.327], [5.286, 9.464, 10.314], [2.138, 6.531, 7.505], [2.01, 1.713, 7.474], [8.906, 10.364, 8.975], [1.37, 8.247, 11.207], [0.213, 5.497, 11.035], [8.1, 4.106, 10.796], [3.814, 0.082, 8.354], [1.738, 9.137, 7.43], [0.183, 5.427, 9.424], [9.254, 0.879, 12.37], [3.949, 4.445, 10.333], [6.697, 5.391, 13.929], [6.771, 9.594, 11.252], [0.465, 4.179, 5.765], [3.65, 2.209, 5.488], [1.36, 4.425, 11.44], [7.281, 10.085, 23.711], [2.033, 3.074, 23.728], [7.476, 8.34, 19.655], [2.034, 10.078, 23.716], [4.477, 6.571, 23.777], [2.266, 8.387, 19.65], [5.906, 3.074, 22.236], [9.721, 3.078, 23.774], [7.281, 3.081, 23.704], [0.661, 10.079, 22.244], [9.722, 6.581, 23.768], [0.918, 1.294, 18.216], [7.01, 3.163, 16.685], [8.698, 10.035, 19.81], [3.518, 3.233, 19.393], [5.146, 2.872, 17.947], [7.488, 4.811, 19.634], [2.033, 6.581, 23.726], [4.477, 3.069, 23.772], [0.663, 3.08, 22.253], [2.33, 4.886, 19.592], [8.918, 1.431, 18.177], [10.046, 4.829, 21.959], [4.793, 10.004, 18.079], [2.07, 8.326, 21.764], [0.889, 10.039, 20.118], [6.144, 10.072, 20.063], [6.021, 5.004, 18.112], [7.318, 8.328, 21.759], [10.103, 6.513, 18.572], [10.044, 8.33, 21.953], [0.894, 6.584, 20.117], [2.072, 4.831, 21.771], [8.576, 8.329, 23.341], [3.325, 1.321, 23.349], [7.482, 1.28, 19.661], [3.448, 6.604, 20.032], [7.319, 4.836, 21.755], [2.429, 1.432, 19.525], [4.476, 10.071, 23.775], [9.923, 2.909, 16.41], [9.722, 10.079, 23.767], [8.572, 1.329, 23.338], [7.316, 1.33, 21.753], [8.664, 3.062, 20.013], [8.649, 6.607, 19.955], [10.045, 1.332, 21.954], [4.79, 1.322, 21.953], [6.591, 8.304, 14.939], [3.219, 3.057, 12.519], [4.795, 4.825, 21.962], [3.325, 8.321, 23.35], [6.152, 2.988, 19.856], [4.804, 6.717, 18.509], [8.573, 4.829, 23.341], [10.182, 10.086, 18.444], [5.907, 10.075, 22.242], [1.018, 3.102, 20.122], [4.675, 3.982, 16.078], [3.411, 10.158, 19.711], [2.069, 1.334, 21.765], [4.793, 8.323, 21.959], [1.683, 2.042, 14.485], [7.283, 6.58, 23.72], [8.933, 4.807, 18.252], [0.664, 6.58, 22.25], [5.912, 6.575, 22.247], [3.328, 4.822, 23.355], [10.138, 3.132, 18.573], [7.888, 6.332, 16.379], [9.155, 7.843, 14.365], [4.51, 7.995, 13.641], [4.645, 6.689, 15.969], [7.561, 7.097, 13.519], [7.142, 8.237, 11.985], [8.243, 8.304, 16.113], [3.326, 5.435, 17.839], [0.846, 4.839, 18.2], [3.811, 1.332, 17.851], [6.505, 4.993, 15.937], [0.823, 8.325, 18.178], [0.61, 3.575, 15.004], [6.206, 8.322, 18.07], [3.21, 0.525, 13.107], [8.233, 1.633, 16.247], [8.907, 8.219, 18.016], [6.148, 6.616, 20.115], [8.9, 10.202, 16.378], [4.173, 0.333, 11.474], [1.864, 4.995, 15.355], [7.813, 1.772, 14.335], [3.611, 8.3, 18.144], [6.331, 1.075, 17.904], [3.416, 5.248, 16.1], [4.066, 7.21, 12.14]]}, "structure_after_r2SCAN": {"cell_angstrom": [10.5, 10.5, 29.0], "elements": "Si O O Si O O O O O O O O O O Si O O O O Si O Si O Si O O O Si O O Si O Si Si O O O O O Si O O Si Si Si Si Si O O O O O O Si Si O O O Si Si Si Si O O O O O O Si Si O O O O Hf O O Hf Hf O O Hf O O O O O Hf Hf O O Hf Hf O O Hf O O O O O Hf O O O Hf Hf Hf O O Hf O O O Hf O O O O O O O O Hf O Hf Hf Hf Hf O O O O O O O O Hf Hf Hf Hf O O O O Sn O Sn O O O Sn O Sn O O Sn O O O Sn O O O O Al Al", "tags": "10011111001101001000000010101101100110010001010000011001001111001111100122122122222111111222112121112121222112121222112211221121211122121222111111111111111111111111111", "positions_angstrom": [[5.254, 5.394, 9.886], [6.033, 1.217, 6.26], [3.886, 8.082, 8.576], [4.934, 8.43, 14.989], [1.351, 8.006, 9.603], [9.739, 3.399, 13.421], [10.109, 0.602, 9.776], [6.686, 4.786, 10.368], [4.447, 2.524, 7.986], [1.002, 2.716, 5.223], [4.566, 9.713, 15.867], [7.779, 2.966, 11.801], [8.086, 0.843, 7.946], [0.614, 6.959, 11.731], [3.244, 1.565, 8.516], [6.092, 9.52, 7.792], [1.126, 1.617, 11.82], [9.304, 9.105, 7.995], [6.905, 5.936, 5.988], [1.547, 9.244, 5.827], [5.449, 5.414, 8.239], [9.769, 4.477, 8.456], [0.288, 3.91, 7.356], [2.596, 6.413, 5.95], [6.009, 0.277, 12.093], [10.462, 9.365, 5.548], [7.865, 9.927, 10.142], [6.982, 0.121, 6.962], [3.341, 5.811, 12.57], [9.134, 5.249, 11.462], [2.14, 1.703, 5.838], [5.043, 6.783, 10.67], [3.002, 4.505, 11.705], [4.805, 9.402, 8.763], [7.857, 9.764, 5.894], [8.894, 3.542, 9.454], [2.93, 8.616, 11.504], [8.753, 5.523, 7.766], [1.642, 5.239, 5.352], [2.228, 1.904, 12.997], [5.622, 3.816, 6.087], [9.032, 7.354, 5.931], [8.516, 5.862, 6.202], [8.632, 2.281, 12.994], [4.952, 2.414, 6.436], [10.486, 0.57, 11.383], [9.152, 8.893, 6.359], [4.192, 6.049, 5.93], [2.104, 0.169, 5.286], [2.278, 7.878, 5.245], [9.487, 4.816, 5.34], [3.228, 1.51, 10.174], [0.479, 9.556, 11.647], [5.515, 5.344, 6.603], [2.284, 7.912, 8.327], [5.288, 9.439, 10.3], [2.138, 6.531, 7.505], [2.01, 1.713, 7.474], [8.899, 10.367, 8.976], [1.344, 8.298, 11.182], [0.208, 5.54, 11.031], [8.089, 4.149, 10.769], [3.814, 0.082, 8.354], [1.738, 9.137, 7.43], [0.182, 5.432, 9.422], [9.228, 0.906, 12.331], [3.951, 4.474, 10.351], [6.549, 5.536, 13.697], [6.751, 9.606, 11.241], [0.465, 4.179, 5.765], [3.65, 2.209, 5.488], [1.375, 4.503, 11.458], [7.177, 10.361, 23.48], [1.929, 3.35, 23.498], [7.391, 8.591, 19.431], [1.929, 10.355, 23.486], [4.372, 6.847, 23.547], [2.178, 8.658, 19.427], [5.801, 3.35, 22.006], [9.616, 3.354, 23.544], [7.176, 3.357, 23.474], [0.556, 10.355, 22.014], [9.618, 6.857, 23.538], [0.847, 1.556, 17.977], [6.907, 3.426, 16.474], [8.607, 10.275, 19.556], [3.423, 3.506, 19.134], [5.043, 3.127, 17.699], [7.396, 5.093, 19.405], [1.929, 6.857, 23.496], [4.372, 3.345, 23.542], [0.558, 3.356, 22.023], [2.24, 5.156, 19.365], [8.844, 1.701, 18.014], [9.941, 5.105, 21.728], [4.72, 10.256, 17.859], [1.965, 8.603, 21.534], [0.809, 10.326, 19.889], [6.05, 10.354, 19.81], [5.965, 5.321, 17.842], [7.213, 8.604, 21.529], [10.028, 6.78, 18.368], [9.94, 8.606, 21.722], [0.817, 6.858, 19.894], [1.968, 5.107, 21.541], [8.471, 8.605, 23.111], [3.221, 1.598, 23.119], [7.391, 1.54, 19.448], [3.363, 6.869, 19.806], [7.215, 5.113, 21.525], [2.332, 1.694, 19.302], [4.372, 10.347, 23.544], [9.783, 3.146, 16.238], [9.618, 10.355, 23.537], [8.468, 1.605, 23.108], [7.212, 1.606, 21.522], [8.567, 3.358, 19.794], [8.576, 6.874, 19.757], [9.94, 1.608, 21.724], [4.685, 1.598, 21.723], [6.578, 8.55, 14.756], [3.195, 3.133, 12.552], [4.69, 5.101, 21.731], [3.221, 8.597, 23.12], [6.059, 3.246, 19.577], [4.706, 6.981, 18.273], [8.468, 5.105, 23.111], [10.112, 10.366, 18.208], [5.802, 10.351, 22.012], [0.93, 3.372, 19.888], [4.56, 4.216, 15.874], [3.325, 10.424, 19.489], [1.965, 1.61, 21.534], [4.688, 8.599, 21.729], [1.6, 2.122, 14.455], [7.178, 6.856, 23.49], [8.813, 5.113, 18.004], [0.559, 6.856, 22.019], [5.807, 6.851, 22.017], [3.224, 5.098, 23.124], [10.029, 3.425, 18.36], [7.885, 6.541, 15.822], [9.181, 8.155, 14.161], [4.497, 8.232, 13.46], [4.612, 6.927, 15.759], [7.625, 7.155, 13.493], [7.127, 8.222, 11.917], [8.24, 8.593, 15.88], [3.22, 5.713, 17.598], [0.75, 5.11, 17.976], [3.752, 1.578, 17.633], [6.391, 5.222, 15.713], [0.732, 8.6, 17.958], [0.542, 3.699, 14.855], [6.135, 8.565, 17.837], [3.155, 0.58, 13.131], [8.068, 1.842, 16.132], [8.798, 8.408, 17.777], [6.056, 6.88, 19.881], [8.897, 10.461, 16.228], [4.069, 0.187, 11.506], [1.776, 5.153, 15.128], [7.703, 1.83, 14.223], [3.523, 8.573, 17.918], [6.311, 1.305, 17.6], [3.32, 5.488, 15.864], [4.09, 7.28, 12.063]]}, "run_times": ["melt and quench of 2 cells with the learned potential PET-MAD, 64 runs (167 atoms): 3,048 to 6,376 s each on 4 vCPUs (AMD EPYC, Intel Xeon).", "r²SCAN relaxation, 128 runs (167 atoms): 121 to 1,069 s each on 16 vCPUs (AMD EPYC, Intel Xeon).", "HSE06 single point, 2 runs (167 atoms): 649 to 962 s each on 16 vCPUs (Intel Xeon)."]}